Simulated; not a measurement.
{"formula": "Sc5HfPt6", "space_group": "Immm", "property": "Bader charges", "method": {"name": "r²SCAN, with Bader's analysis of the density", "program": "our DFT code", "known_error": "In our tests on over 100 crystals, our DFT code's and VASP's mean charges of an element differed by 0.01 e in the median, and by about 0.3 e at most, in perchlorates, where our DFT code's match a calculation with all the electrons."}, "notes": ["Sites are numbered by element in the order of the structure's list, and are given only where an element's atoms differ by 0.05 e or more.", "A Bader charge is not an oxidation state: in a salt it's usually smaller, and in an alloy it also counts how the atoms share the space.", "Our own script averages the atoms' charges, and gives any maximum of the density on a bond between two like atoms of a non-metal or metalloid to those atoms.", "Electrons between the atoms, as in an electride, count as an atom's unless the density has a maximum there.", "The values leave out spin–orbit coupling."], "structure": {"cell": {"a": 4.644, "b": 6.625, "c": 13.955}, "sites": [["Sc", "2a", 0, 0, 0], ["Sc", "4i", 0, 0, 0.3293], ["Sc", "4j", 0.5, 0, 0.166], ["Hf", "2d", 0.5, 0, 0.5], ["Pt", "4h", 0, 0.2379, 0.5], ["Pt", "8l", 0, 0.2534, 0.1617]], "relaxed_in": "r²SCAN", "starting_structure": "a calculated one from the Alexandria database"}, "values": {"mean_charges_e": {"Sc": 1.69, "Hf": 1.87, "Pt": -1.72}, "charges_of_unlike_sites_e": {"Pt1": -1.68, "Pt2": -1.74}, "mean_basin_volumes_Å3": {"Sc": 10.2, "Hf": 12.4, "Pt": 25.2}}, "ground_state": {"method": "r²SCAN", "program": "our DFT code", "energy_above_hull_meV_per_atom": 42, "magnetic_order": "none"}, "run_times": {"this_property": ["Our DFT code, r²SCAN single point with Bader charges (12 atoms, 432 k-points): 19 s on 16 vCPUs (AMD EPYC)."]}}